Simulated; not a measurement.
{"formula": "Sr5Ga2Al3Sn", "space_group": "P-6m2", "property": "Bader charges", "method": {"name": "r²SCAN, with Bader's analysis of the density", "program": "our DFT code", "known_error": "In our tests on over 100 crystals, our DFT code's and VASP's mean charges of an element differed by 0.01 e in the median, and by about 0.3 e at most, in perchlorates, where our DFT code's match a calculation with all the electrons."}, "notes": ["A Bader charge is not an oxidation state: in a salt it's usually smaller, and in an alloy it also counts how the atoms share the space.", "Our own script averages the atoms' charges, and gives any maximum of the density on a bond between two like atoms of a non-metal or metalloid to those atoms.", "Electrons between the atoms, as in an electride, count as an atom's unless the density has a maximum there.", "The values leave out spin–orbit coupling."], "values": {"mean_charges_e": {"Sr": 1.26, "Ga": -1.77, "Al": -0.12, "Sn": -2.4}, "mean_basin_volumes_Å3": {"Sr": 21.9, "Ga": 35.9, "Al": 22.2, "Sn": 60.5}}, "structure": {"cell": {"a": 5.759, "c": 10.737}, "sites": [["Sr", "1a", 0, 0, 0], ["Sr", "2h", "1/3", "2/3", 0.325], ["Sr", "2i", "2/3", "1/3", 0.1948], ["Ga", "2g", 0, 0, 0.3073], ["Al", "3k", 0.8289, 0.1711, 0.5], ["Sn", "1c", "1/3", "2/3", 0]], "relaxed_in": "r²SCAN", "starting_structure": "a calculated one from the Open Quantum Materials Database"}, "ground_state": {"method": "r²SCAN", "program": "our DFT code", "energy_above_hull_meV_per_atom": 0, "magnetic_order": "none"}, "run_times": {"this_property": ["Our DFT code, r²SCAN single point with Bader charges (11 atoms, 405 k-points): 37 s on 4 vCPUs (AMD EPYC)."]}}